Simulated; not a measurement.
{"material": "amorphous Si₅₉Zn₂₆B₁₅ oxide", "family": "silicate glasses and oxynitrides", "design": {"base": "Si", "second": "B", "second_percent": 15, "third": "Zn", "third_percent": 26, "fourth": null, "fourth_percent": 0, "nitrogen": 0}, "nominal_atomic_percent": {"B": 5.63, "O": 62.48, "Si": 22.14, "Zn": 9.76}, "method": "One cell of this glass, which learned potentials quenched from the melt and DFT then relaxed. One cell's values scatter about the glass's. Springs kept the hot anions from pairing. So fast a quench leaves more disorder than a real glass has, and the composition may really crystallise or unmix. VASP then calculated the cells in r²SCAN+rVV10 at one k-point, without spin. A cell counts as relaxed if no force is over 0.15 eV/Å. A learned potential proposes how the ions follow a strain or a field, and directions in which it slides are pinned. That can leave one cell's modulus a fifth too high. The moduli are Voigt's averages, an upper bound. Neighbours are counted within 1.32 times the cation's usual distance to its three nearest anions, and their means are over the cations. The mean bond length averages each kind of bond's median. The formation energy is from the elements' crystals and molecules, whose runs had their own cutoff and k-meshes, with no correction. The electrons' responses are plain r²SCAN's. The spectrum is of independent electrons on a finer mesh, with the empty bands raised by HSE06's shift. Tauc's line is fitted where α is 30,000 to 200,000 per cm, and no gap is given where it ends well below the cells' lowest transitions. The index is at 633 nm, from ε∞ in a finite field, with that spectrum's dispersion.", "check_against_measurements": {"summary": "Against measurements on dense films and bulk glasses of oxides and oxynitrides, this method's mean error, and its root-mean-square error in a change, were: density 1% low and 5% (45 cases); Young's modulus 18% low and 21% (29 cases); index 1% high and 3% (34 cases); dielectric constant κ 3% low and 37% (76 cases); Tauc gap 13% low and 23% (31 cases, and 1 with no value). Over amorphous materials of all sorts, they were 1% high and 2% for 50 bond lengths, and 1% high and 13% for 53 coordination numbers. No formation energy or thermal conductivity was compared.", "properties": {"density": {"bar": "met", "least_change_taken_as_resolved": "12%"}, "Young's modulus": {"bar": "missed, with an error in a change of 21% (23% among films), against a bar of 11% and 64% for predicting no change", "least_change_taken_as_resolved": "26%"}, "refractive index": {"bar": "missed, with an error in a change of 4.1% among films, against a bar of 3.5% and 19% for predicting no change", "least_change_taken_as_resolved": "7%"}, "dielectric constant κ": {"bar": "missed, with an error in a change of 37% (45% among films), against a bar of 15% and 90% for predicting no change", "least_change_taken_as_resolved": "45%"}, "Tauc gap": {"bar": "missed, with an error in a change of 23%, against a bar of 9% and 39% for predicting no change", "least_change_taken_as_resolved": "26%"}, "mean bond length": {"bar": "missed, with an error in a change of 2.7% among films, against a bar of 2% and 22% for predicting no change", "least_change_taken_as_resolved": "4%"}, "mean coordination number": {"bar": "missed, with an error in a change of 13% (15% among films), against a bar of 10% and 69% for predicting no change", "least_change_taken_as_resolved": "17%"}}}, "atoms_in_the_cell": {"B": 6, "O": 65, "Si": 23, "Zn": 10}, "density_g_per_cm3": 2.588, "youngs_modulus_gpa": 48.905, "mean_coordination": 3.846, "mean_bond_length_angstrom": 1.687, "formation_energy_ev_per_atom": -2.607, "static_dielectric_constant": 4.512, "refractive_index": 1.508, "tauc_gap_ev": 5.36, "bulk_modulus_gpa": 23.045, "shear_modulus_gpa": 21.332, "electronic_dielectric_constant": 2.245, "hse06_gap_between_levels_at_gamma_ev": 4.992, "failures": [], "structure_from_the_learned_potential": {"cubic_cell_side_angstrom": 11.665, "positions_angstrom": {"B": [[10.394, 4.751, 4.501], [2.743, 6.619, 11.042], [0.661, 10.737, 9.236], [9.723, 1.099, 0.992], [10.787, 6.897, 8.864], [3.035, 2.564, 8.681]], "O": [[11.121, 10.57, 9.899], [0.93, 10.199, 8.022], [3.321, 7.343, 5.203], [10.016, 0.071, 4.675], [11.023, 8.253, 8.532], [3.525, 8.972, 7.35], [10.555, 5.144, 0.808], [3.355, 1.601, 9.612], [4.002, 6.387, 10.597], [5.958, 9.905, 7.429], [10.13, 3.505, 4.05], [7.515, 2.453, 9.536], [4.149, 7.779, 2.043], [7.424, 1.975, 4.043], [9.067, 4.117, 10.587], [6.505, 6.043, 9.662], [1.071, 0.008, 1.266], [0.853, 11.153, 4.011], [1.191, 8.225, 6.399], [9.948, 11.397, 1.094], [11.02, 6.061, 7.842], [3.213, 11.205, 2.69], [4.234, 5.502, 3.606], [3.619, 4.368, 1.353], [9.63, 9.248, 3.928], [1.726, 3.269, 11.592], [5.834, 5.741, 1.616], [5.548, 3.33, 2.815], [5.951, 7.767, 0.025], [8.249, 8.598, 8.177], [5.776, 1.086, 7.519], [10.792, 3.561, 7.341], [1.766, 5.765, 10.639], [6.664, 8.122, 2.533], [9.044, 1.733, 6.833], [1.759, 6.507, 2.461], [10.37, 1.834, 1.941], [4.204, 5.072, 6.143], [8.111, 10.14, 5.931], [2.808, 9.847, 4.979], [10.33, 6.549, 10.109], [1.211, 3.941, 2.436], [1.607, 11.38, 9.963], [6.592, 4.42, 4.957], [2.231, 3.618, 9.032], [1.853, 9.035, 2.567], [2.369, 7.673, 0.202], [11.219, 5.546, 3.686], [8.994, 1.645, 11.638], [5.19, 8.291, 9.273], [11.64, 1.062, 7.246], [10.081, 1.882, 9.274], [9.89, 5.315, 5.628], [3.533, 2.522, 7.426], [4.098, 10.687, 9.272], [8.587, 5.105, 7.952], [8.214, 11.044, 8.449], [2.826, 1.909, 1.832], [11.526, 4.224, 10.089], [5.916, 3.766, 7.395], [6.367, 6.455, 6.675], [5.054, 2.381, 5.278], [1.916, 5.157, 4.725], [10.687, 9.778, 6.333], [3.467, 0.011, 0.036]], "Si": [[5.451, 7.079, 10.309], [9.997, 4.951, 7.204], [4.858, 4.7, 2.361], [7.562, 9.918, 7.461], [1.114, 5.329, 3.329], [2.36, 3.371, 1.395], [5.665, 7.369, 1.574], [3.41, 5.755, 4.95], [9.553, 10.235, 5.184], [2.554, 7.766, 1.826], [1.448, 4.21, 10.304], [10.376, 5.054, 10.898], [5.07, 2.343, 6.904], [10.416, 2.018, 7.662], [2.649, 0.363, 1.403], [2.75, 8.593, 6.002], [3.208, 0.081, 10.096], [2.187, 10.297, 3.553], [6.22, 2.959, 4.267], [0.108, 9.014, 7.267], [8.946, 2.511, 10.273], [5.844, 5.032, 6.275], [4.69, 9.491, 8.341]], "Zn": [[11.09, 0.113, 2.784], [7.075, 4.267, 9.015], [8.195, 8.57, 3.177], [7.539, 6.824, 8.078], [7.554, 1.182, 8.001], [9.55, 9.797, 9.136], [10.542, 3.735, 2.061], [9.066, 1.986, 4.877], [11.517, 11.164, 11.641], [0.202, 0.195, 5.666]]}}, "structure_relaxed_by_dft": {"cubic_cell_side_angstrom": 11.556, "positions_angstrom": {"B": [[10.188, 4.761, 4.433], [2.702, 6.615, 10.967], [0.702, 10.779, 9.077], [9.645, 1.031, 0.994], [10.652, 6.889, 8.781], [3.019, 2.582, 8.61]], "O": [[11.044, 10.604, 9.728], [1.014, 10.16, 7.905], [3.327, 7.242, 5.114], [10.0, 0.127, 4.63], [10.995, 8.234, 8.504], [3.522, 8.743, 7.365], [10.489, 5.121, 0.791], [3.453, 1.701, 9.582], [3.966, 6.408, 10.52], [5.906, 9.774, 7.275], [9.946, 3.513, 3.968], [7.37, 2.396, 9.494], [4.13, 7.666, 2.069], [7.327, 1.839, 3.979], [8.918, 4.084, 10.554], [6.439, 5.987, 9.589], [1.11, 11.431, 1.266], [0.962, 11.118, 4.043], [1.21, 8.137, 6.319], [9.885, 11.223, 1.11], [10.844, 6.09, 7.72], [3.296, 11.1, 2.686], [4.105, 5.313, 3.548], [3.52, 4.297, 1.253], [9.65, 9.199, 3.851], [1.55, 3.224, 11.471], [5.764, 5.607, 1.599], [5.433, 3.178, 2.713], [5.983, 7.685, 0.11], [8.223, 8.496, 8.015], [5.681, 0.993, 7.421], [10.718, 3.565, 7.205], [1.739, 5.738, 10.575], [6.645, 7.885, 2.683], [8.948, 1.748, 6.771], [1.712, 6.448, 2.438], [10.329, 1.787, 1.907], [4.136, 4.962, 6.093], [8.061, 10.079, 5.806], [2.912, 9.775, 5.013], [10.147, 6.541, 10.008], [1.13, 3.904, 2.439], [1.631, 11.449, 9.808], [6.491, 4.29, 4.843], [2.194, 3.622, 8.938], [1.875, 8.965, 2.647], [2.327, 7.674, 0.232], [11.03, 5.569, 3.65], [8.885, 1.57, 11.549], [5.272, 8.315, 9.281], [11.546, 1.061, 7.266], [9.963, 1.933, 9.208], [9.651, 5.301, 5.557], [3.444, 2.461, 7.328], [4.079, 10.642, 9.131], [8.481, 5.007, 7.923], [8.124, 10.937, 8.342], [2.711, 1.876, 1.823], [11.358, 4.266, 9.899], [5.856, 3.653, 7.296], [6.325, 6.338, 6.566], [4.936, 2.275, 5.179], [1.807, 5.113, 4.728], [10.61, 9.717, 6.294], [3.499, 0.011, 0.032]], "Si": [[5.438, 7.054, 10.271], [9.863, 4.926, 7.119], [4.752, 4.564, 2.287], [7.508, 9.813, 7.328], [1.029, 5.304, 3.317], [2.238, 3.326, 1.361], [5.649, 7.24, 1.638], [3.332, 5.644, 4.906], [9.529, 10.182, 5.115], [2.533, 7.711, 1.855], [1.375, 4.207, 10.192], [10.225, 5.049, 10.78], [4.975, 2.252, 6.805], [10.319, 2.043, 7.607], [2.668, 0.321, 1.398], [2.787, 8.473, 5.968], [3.244, 0.16, 9.99], [2.276, 10.231, 3.597], [6.111, 2.823, 4.165], [0.166, 8.96, 7.202], [8.807, 2.481, 10.223], [5.781, 4.919, 6.176], [4.685, 9.408, 8.267]], "Zn": [[11.074, 0.075, 2.769], [6.947, 4.209, 8.969], [8.181, 8.462, 3.216], [7.461, 6.75, 7.987], [7.455, 1.181, 7.923], [9.498, 9.745, 9.004], [10.422, 3.687, 2.005], [8.972, 1.973, 4.813], [11.433, 11.026, 11.509], [0.29, 0.261, 5.664]]}}, "run_times": ["melt and quench on the learned potential PET-MAD-S 1.6 (with VASP's single points, to correct its pressure), 6 runs (96 to 104 atoms): 7,016 to 9,313 s each on 4 vCPUs (AMD EPYC).", "r²SCAN+rVV10 relaxation in VASP, 6 runs (96 to 104 atoms): 486 to 4,423 s each on 16 vCPUs (AMD EPYC, Intel Xeon).", "r²SCAN response to a field in VASP, 4 runs (101 to 104 atoms): 1,166 to 2,249 s each on 16 vCPUs (AMD EPYC, Intel Xeon).", "r²SCAN+rVV10 force constants in VASP, 4 runs (101 to 104 atoms): 1,259 to 1,963 s each on 16 vCPUs (AMD EPYC).", "r²SCAN+rVV10 elastic constants in VASP, 6 runs (96 to 104 atoms): 2,059 to 3,776 s each on 16 vCPUs (AMD EPYC).", "HSE06 levels in VASP, 4 runs (101 to 104 atoms): 209 to 263 s each on 16 vCPUs (AMD EPYC).", "r²SCAN optical spectrum in VASP, 4 runs (101 to 104 atoms): 690 to 1,043 s each on 16 vCPUs (AMD EPYC, Intel Xeon).", "r²SCAN response to a field in VASP (again, by damped steps, as the Born charges had missed their sum rule), 2 runs (104 atoms): 3,146 to 3,441 s each on 16 vCPUs (AMD EPYC)."]}